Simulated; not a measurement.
{"formula": "AgAlSe2", "space_group": "I-42d", "property": "relaxed structure and ground state", "method": {"name": "HSEsol", "program": "dft", "in_general": "The crystal is relaxed with density functional theory in a plane-wave PAW code, using HSEsol, a hybrid of PBEsol with a quarter of exact exchange at short range, with spin. DFT starts from a learned potential's guess (PET-MAD or PET-OMat) where that lies near the starting structure, and from the starting structure too where the guess goes far. A few collinear magnetic orders are tried wherever a moment survives, and the relaxation keeps the starting symmetry unless such an order lowers it. All this is at 0 K, for perfectly ordered crystals, without zero-point energy, spin–orbit coupling, a Hubbard U or long-range dispersion forces. Here r²SCAN relaxes each crystal first and searches its magnetic orders. HSEsol then relaxes it again on a coarser k-mesh, and its energy is corrected to the usual mesh by the change that r²SCAN shows between the two. In HSE06, where we tested it, that leaves an error of about 2 meV per atom in an insulator, and up to 20 in a metal. Where both functionals give a crystal no moments and a gap of over 0.15 eV, and r²SCAN shows that the coarser mesh displaces its structure, that is corrected in the same way.", "caveats": ["HSEsol keeps HSE06's screening length, which HSE06's authors chose partly by its agreement with 13 solids' measured band gaps, and this crystal may have been among them."]}, "structure": {"cell": {"a": 5.931, "c": 10.901}, "sites": [["Ag", "4a", 0, 0, 0], ["Al", "4b", 0, 0, 0.5], ["Se", "8d", 0.2846, 0.25, 0.125]], "relaxed_in": "HSEsol", "starting_structure": "a measured one from the Crystallography Open Database", "before_relaxation": {"space_group": "I-42d", "cell": {"a": 5.956, "c": 10.75}, "sites": [["Ag", "4a", 0, 0, 0], ["Al", "4b", 0, 0, 0.5], ["Se", "8d", 0.27, 0.25, 0.125]]}}, "values": {"volume_Å3_per_atom": 23.97, "density_g_per_cm3": 5.07, "formation_energy_eV_per_atom": -0.753, "band_gap_eV": 2.24, "least_direct_gap_eV": 2.24, "magnetic_order": "none"}, "measured": ["Measured at an unlisted temperature: a = 5.956 Å and c = 10.750 Å (Hahn et al., Zeitschrift für anorganische und allgemeine Chemie, 1953; COD 1509160). The relaxed volume is 0.6% larger. In the measured cell, the relaxed fractional coordinates put every atom within 0.09 Å of its measured place."], "notes_on_the_results": {"notes": ["Relaxed AgAlSe₂: space group I-42d, 8 atoms in the primitive cell, 23.97 Å³ per atom, 5.07 g/cm³", "Neighbours: Ag has 4 Se at 2.63 Å [AgSe₄ tetrahedron, angles 106 to 118°]. Al has 4 Se at 2.38 Å [AlSe₄ tetrahedron]. Se has 2 Al at 2.38 Å (115° apart) and 2 Ag at 2.63 Å.", "Formation energy: −0.753 eV per atom, from fcc Ag (space group Fm-3m), fcc Al (space group Fm-3m) and trigonal Se (space group P3_121).", "Magnetism: no moments.", "r²SCAN had relaxed the crystal to 24.61 Å³ per atom.", "Band gap (HSEsol): 2.24 eV, direct, at Γ. On this structure r²SCAN's gap is 1.84 eV, and direct."]}, "run_times": {"this_calculation": ["r²SCAN single point, 4 runs (8 atoms): from 5 s (32 k-points) to 8 s (200 k-points) on 4 vCPUs (AMD EPYC), summing to 28 s.", "r²SCAN relaxation (8 atoms, 75 k-points, 3 steps): 5 s on 4 vCPUs (AMD EPYC).", "HSEsol relaxation (8 atoms, 32 k-points, 4 steps): 2.3 min on 16 vCPUs (AMD EPYC).", "r²SCAN single point with band energies, 2 runs (8 atoms, 75 k-points): 7 s (bands at 3 k-points) and 17 s (bands at 49 k-points) on 4 vCPUs (Intel Xeon).", "HSEsol single point with band energies (8 atoms, 75 k-points, bands at 2 k-points): 26 s on 16 vCPUs (AMD EPYC).", "Together these used 48 vCPU-minutes."]}}